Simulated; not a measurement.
{"formula": "HfMn2Pd9", "space_group": "P4/mmm", "property": "magnetocrystalline anisotropy and orbital moments", "method": {"name": "r²SCAN with spin–orbit coupling, in the projected form, by second variation, summed by tetrahedra", "program": "dft", "known_error": "On 20 ferromagnetic metals in our tests, given their measured structures and orders, it had the measured easy direction for 16 and the anisotropy constant within a factor of two for 10, but another order can reverse its sign. r²SCAN has no unique form for spins that can tilt. On 60 random magnets with small cells, in the DFT code but with smearing, older PAW data and coarser k-meshes, the spin–orbit part in its multicollinear form, which we trust less, differed from the projected form's by a median of 21%, and had the other sign for 6. In the projected form, second variation came within 10% of self-consistent runs for 56 of the 58 of those that had both."}, "notes": ["With so heavy an element, second variation can be a third off a self-consistent result.", "The anisotropy is for 0 K, and includes the dipolar energy. We haven't tested the orbital moments against measurements.", "An element's sites are numbered as they come in the structure.", "The remaining notes are on the crystal's structure and ground state.", "r²SCAN can give a metal moments that are too large, or that the real one lacks, and can choose the wrong order."], "structure": {"cell": {"a": 3.944, "c": 11.717}, "sites": [["Hf", "1a", 0, 0, 0], ["Mn", "2g", 0, 0, 0.3381], ["Pd", "1c", 0.5, 0.5, 0], ["Pd", "2e", 0, 0.5, 0.5], ["Pd", "2h", 0.5, 0.5, 0.334], ["Pd", "4i", 0, 0.5, 0.1687]], "relaxed_in": "r²SCAN", "starting_structure": "a calculated one from the Alexandria database"}, "values": {"anisotropy_constant_MJ_per_m3": 0.15, "anisotropy_energy_meV_per_magnetic_atom": 0.085, "easy_axis": "c", "direction_is_clear_of_the_k_point_error": true, "orbital_moments_μB": {"spins along c": {"Mn": 0.014, "Pd2": 0.009, "Pd3": 0.008, "Pd4": 0.003}, "spins along a": {"Mn": 0.014, "Pd2": 0.009, "Pd3": 0.01, "Pd4": 0.001}}}, "ground_state": {"method": "r²SCAN", "program": "dft", "energy_above_hull_meV_per_atom": 7, "magnetic_order": "antiferromagnetic"}, "notes_on_the_results": {"notes": ["In the calculated order, spins are parallel out to 7.89 Å, and opposed in all of the Mn–Mn pairs at 7.92 Å and in none at 8.75 Å. The real crystal's pattern can be another.", "Spin–orbit coupling is added to the collinear state by second variation. In r²SCAN the spin moments within atomic spheres are Mn ±4.17, Pd2 ±0.17, Pd3 ±0.14, Pd4 ±0.05 μB.", "The easy axis is c. Spins at right angles to it, along a, cost 0.085 meV per magnetic atom more, so K = 0.150 MJ/m³, to within about 0.063 from the k-points and how they are summed.", "In meV per magnetic atom, the energy along a less that along c is made of +0.130 from spin–orbit coupling in second variation with smearing, +0.072 from removing the smearing and −0.116 from the dipolar fields between the atoms (without a sample's shape). Half the change in each element's spin–orbit energy is Hf +0.027, Mn +0.024, Pd +0.081. That splits what two elements cause together equally between them, and would add up to the first part if second order were exact. The shares leave out what removing the smearing adds, so they are at best a rough guide to which element causes the anisotropy.", "Orbital moments are means over a site's atoms, projected on orthogonalised (Löwdin) atomic orbitals, in second variation, and positive where parallel to the atom's spin.", "The dipolar part is summed over the spin density of the run without spin–orbit coupling. It leaves out each atom's field on itself, taking an atom to be all the points that lie nearest to it.", "In its projected form, r²SCAN sees the spin density only along the direction that is being tested, so a tilt of the spins away from that direction has no exchange field.", "The finest k-mesh has 2,646 points. The directions' energies are summed on it by tetrahedra, which have no smearing but converge more slowly with the k-mesh. The density, the spin and orbital moments and the elements' shares have a Gaussian smearing of 0.1 eV. The PAW data and the cutoff, of 528 eV, are the defaults of the DFT code."]}, "run_times": {"this_property": ["r²SCAN single point (24 atoms, 98 k-points, spin-polarised): 58 s on 8 vCPUs (Intel Xeon).", "NumPy and SciPy, dipolar sum over the spin density: 15 s on 8 vCPUs (Intel Xeon).", "r²SCAN single point with force-theorem magnetic anisotropy, continued from the converged state, 3 runs (24 atoms, 98 k-points, spin-polarised): from 2.1 min to 17 min (2,646-point k-mesh for the non-self-consistent bands) on 8 vCPUs (Intel Xeon), summing to 26 min.", "Together these used 3.6 vCPU-hours."]}}